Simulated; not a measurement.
{"formula": "CuV2S4", "space_group": "Fd-3m", "property": "sound speeds, the Debye temperature, and rough estimates of the thermal conductivity", "method": {"name": "Christoffel's equation for sound, starting from the crystal as relaxed in PBE+D3", "program": "dft", "run_in": "PBE+D3", "by_quantity": ["Debye temperature, longitudinal speed of sound, transverse speed of sound: PBE+D3, from the elastic constants"], "in_general": "The elastic constants, from strained cells in the ground state's own method, give the speeds and the Debye temperature. Cahill's model gives the conductivity of a glass, and Slack's formula a rough one for the crystal, with no scattering calculated and the anharmonicity guessed from Poisson's ratio. In our test on 51 measured crystals, with r²SCAN's elastic constants, Slack's was typically off by a factor of 2.6, either way. The ground state's own program gives the stresses. Our own scripts fit the elastic constants to them, and apply the published formulas.", "caveats": ["The ground state's runs didn't search the filling of the open d or f shell, so a state of lower energy, perhaps with a gap, may have been missed."]}, "values": {"longitudinal_sound_speed_of_a_polycrystal_in_km/s": 5.86, "shear_sound_speed_of_a_polycrystal_in_km/s": 2.81, "Debye_mean_of_the_sound_speeds_in_km/s": 3.16, "highest_sound_speed_in_any_direction_in_km/s": 5.88, "lowest_sound_speed_in_any_direction_in_km/s": 2.79, "acoustic_impedance_of_a_polycrystal_in_MRayl": 25.1, "Debye_temperature_from_the_elastic_constants_in_K": 371, "least_lattice_thermal_conductivity_at_300_K_by_Cahill's_model_in_W/(m_K)": 0.88, "lattice_thermal_conductivity_at_300_K_by_Slack's_formula_in_W/(m_K)": null}, "structure": {"origin_choice": 2, "cell": {"a": 9.696}, "sites": [["Cu", "8a", 0.125, 0.125, 0.125], ["V", "16d", 0.5, 0.5, 0.5], ["S", "32e", 0.2553, 0.2553, 0.2553]], "relaxed_in": "PBE+D3", "starting_structure": "a calculated one from the Materials Project"}, "notes_on_the_results": {"notes": ["Sound, from the elastic constants by the DFT code's PBE+D3: in a polycrystal 5.86 km/s lengthwise and 2.81 in shear, from a bulk modulus of 102 GPa, a shear modulus of 33.8 GPa and a density of 4.28 g/cm³. Its acoustic impedance is 25.1 MRayl.", "The three waves' speeds in km/s are 5.88, 2.79 and 2.79 along a. Over all directions they range from 2.79 to 5.88.", "Debye temperature: 371 K, from a mean speed of 3.16 km/s, which is over the single crystal's directions and weights the slowest waves most.", "Cahill's model gives 0.88 W/(m K) at 300 K for the conductivity that its lattice would have as a glass, which is roughly the least that it could have.", "In PBE+D3 it is a metal, whose electrons carry and scatter heat, so Slack's estimate is left out."]}, "run_times": {"this_calculation": ["PBE+D3 relaxation in a fixed cell for the elastic constants, 5 runs (14 atoms, 10×10×10 k-mesh, spin-polarised): from 68 s (2 steps) to 7.5 min (5 steps) on 16 vCPUs (AMD EPYC), summing to 19 min."]}}